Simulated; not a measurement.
{"formula": "Y2Ni6SiB", "space_group": "R-3m", "property": "Bader charges", "method": {"name": "r²SCAN, with Bader's analysis of the density", "program": "our DFT code", "known_error": "In our tests on over 100 crystals, our DFT code's and VASP's mean charges of an element differed by 0.01 e in the median, and by about 0.3 e at most, in perchlorates, where our DFT code's match a calculation with all the electrons."}, "notes": ["A Bader charge is not an oxidation state: in a salt it's usually smaller, and in an alloy it also counts how the atoms share the space.", "Our own script averages the atoms' charges, and gives any maximum of the density on a bond between two like atoms of a non-metal or metalloid to those atoms.", "Electrons between the atoms, as in an electride, count as an atom's unless the density has a maximum there."], "structure": {"cell": {"a": 5.334, "c": 16.79}, "sites": [["Y", "6c", 0, 0, 0.2797], ["Ni", "18h", 0.1537, 0.8463, 0.1089], ["Si", "3a", 0, 0, 0], ["B", "3b", 0, 0, 0.5]], "relaxed_in": "r²SCAN", "starting_structure": "a calculated one from the Alexandria database"}, "values": {"mean_charges_e": {"Y": 1.7, "Ni": -0.48, "Si": -0.13, "B": -0.38}, "mean_basin_volumes_Å3": {"Y": 14.8, "Ni": 14.3, "Si": 14.9, "B": 7.6}}, "ground_state": {"method": "r²SCAN", "program": "our DFT code", "energy_above_hull_meV_per_atom": 55, "magnetic_order": "none"}, "run_times": {"this_property": ["Our DFT code, r²SCAN single point with Bader charges (10 atoms, 675 k-points): 63 s on 4 vCPUs (AMD EPYC)."]}}